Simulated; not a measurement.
{"formula": "Ba2Au3In2", "space_group": "C2/m", "property": "electric field gradients and quadrupole couplings", "method": {"name": "r²SCAN", "program": "dft", "known_error": "These runs use's own PAW data, which differ from the ground state's."}, "notes": ["The gradients are for atoms at rest. Vzz is the tensor's principal value of largest size. A coupling is the size of eQVzz/h, for the isotope's tabulated quadrupole moment Q (Stone, IAEA, INDC(NDS)-0833, 2021). A site's number counts its element's sites in the structure's order.", "Spin–orbit coupling is left out, which can move the gradients at and beside Au and In. In our tests it moved some heavy elements' by next to nothing, and Bi's in Bi₂Se₃ by over half."], "caution": "Some of these results are doubtful; see the notes after them.", "structure": {"cell": {"a": 16.677, "b": 4.741, "c": 13.246, "beta": 124.61}, "sites": [["Ba", "4i", 0.1117, 0, 0.4546], ["Ba", "4i", 0.2265, 0, 0.8387], ["Au", "4i", 0.0975, 0, 0.9617], ["Au", "4i", 0.3438, 0, 0.6938], ["Au", "4i", 0.4395, 0, 0.3724], ["In", "4i", 0.1094, 0, 0.1776], ["In", "4i", 0.4498, 0, 0.1659]], "relaxed_in": "r²SCAN", "starting_structure": "a calculated one from the Alexandria database"}, "values": {"sites": {"Ba1": {"Vzz_1e21_V_per_m2": 1.24, "asymmetry": 0.11, "isotope": "137Ba", "quadrupole_coupling_size_MHz": 7.1, "highest_NQR_line_MHz": 3.55}, "Ba2": {"Vzz_1e21_V_per_m2": -4.56, "asymmetry": 0.76, "isotope": "137Ba", "quadrupole_coupling_size_MHz": 26.0, "highest_NQR_line_MHz": 14.2}, "Au1": {"Vzz_1e21_V_per_m2": 18.2, "asymmetry": 0.03, "Vzz_axis": "along a", "isotope": "197Au", "quadrupole_coupling_size_MHz": 241, "highest_NQR_line_MHz": 120}, "Au2": {"Vzz_1e21_V_per_m2": 21.9, "asymmetry": 0.67, "Vzz_axis": "at 65° to its shortest bond (to In)", "isotope": "197Au", "quadrupole_coupling_size_MHz": 289, "highest_NQR_line_MHz": 155}, "Au3": {"Vzz_1e21_V_per_m2": -35.5, "asymmetry": 0.28, "Vzz_axis": "at 16° to its shortest bond (to Au)", "isotope": "197Au", "quadrupole_coupling_size_MHz": 470, "highest_NQR_line_MHz": 238}, "In1": {"Vzz_1e21_V_per_m2": 4.46, "asymmetry": 0.76, "isotope": "115In", "quadrupole_coupling_size_MHz": 83.2, "highest_NQR_line_MHz": 13.2}, "In2": {"Vzz_1e21_V_per_m2": 6.38, "asymmetry": 0.81, "isotope": "115In", "quadrupole_coupling_size_MHz": 119, "highest_NQR_line_MHz": 18.7}}}, "ground_state": {"method": "r²SCAN", "program": "dft", "energy_above_hull_meV_per_atom": 91, "magnetic_order": "none"}, "notes_on_the_results": {"notes": ["By Löwdin's projections in the DFT code, Au1's d orbitals hold 9.65 electrons, and dxy + dx²−y² − (dxz + dyz)/2 − dz² is −0.02, with z along the axis of Vzz; Au2's d orbitals hold 9.68 electrons, and dxy + dx²−y² − (dxz + dyz)/2 − dz² is −0.03, with z along the axis of Vzz; Au3's d orbitals hold 9.73 electrons, and dxy + dx²−y² − (dxz + dyz)/2 − dz² is +0.04, with z along the axis of Vzz. These counts move charge from anions to cations, so they compare only between sites with like neighbours, and to about 0.03 electron. A positive imbalance makes Vzz more positive, but uneven p orbitals, which aren't counted, often outweigh it.", "The gradient at Au1, Au2 and Au3 is less sure than the known error says. Those of linear gold(I) were 11 to 38% too small, and those of square-planar gold(III) up to 1.9 mm/s off, most of all where the measured one is near zero.", "At Ba1, Ba2, In1 and In2, a coarser mesh of k-points may change the gradient by up to a quarter, or by 0.04 × 10²¹ V/m² where it is small.", "Where the asymmetry is near 1, Vzz's sign and axis say little."]}, "run_times": {"this_property": ["r²SCAN single point with electric field gradients (14 atoms, 450 k-points): 30 s on 16 vCPUs (Intel Xeon).", "r²SCAN single point with electric field gradients on a coarser k-mesh as a check (14 atoms, 225 k-points): 98 s on 4 vCPUs (Intel Xeon).", "r²SCAN single point (14 atoms, 225 k-points): 17 s on 16 vCPUs (AMD EPYC).", "Together these used 19 vCPU-minutes."]}}